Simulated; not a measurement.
{"formula": "Sc6As2Te3Se", "space_group": "C2/m", "property": "Bader charges", "method": {"name": "r²SCAN, with Bader's analysis of the density", "program": "our DFT code", "known_error": "In our tests on over 100 crystals, our DFT code's and VASP's mean charges of an element differed by 0.01 e in the median, and by about 0.3 e at most, in perchlorates, where our DFT code's match a calculation with all the electrons."}, "notes": ["A Bader charge is not an oxidation state: in a salt it's usually smaller, and in an alloy it also counts how the atoms share the space.", "Our own script averages the atoms' charges, and gives any maximum of the density on a bond between two like atoms of a non-metal or metalloid to those atoms.", "Electrons between the atoms, as in an electride, count as an atom's unless the density has a maximum there.", "The values leave out spin–orbit coupling."], "structure": {"cell": {"a": 17.61, "b": 3.985, "c": 8.103, "beta": 104.63}, "sites": [["Sc", "4i", 0.1622, 0, 0.6098], ["Sc", "4i", 0.1756, 0, 0.0629], ["Sc", "4i", 0.4893, 0, 0.265], ["As", "4i", 0.3331, 0, 0.1661], ["Te", "2a", 0, 0, 0], ["Te", "4i", 0.3352, 0, 0.6656], ["Se", "2c", 0, 0, 0.5]], "relaxed_in": "r²SCAN", "starting_structure": "a calculated one from the Alexandria database"}, "values": {"mean_charges_e": {"Sc": 1.59, "As": -1.95, "Te": -1.35, "Se": -1.59}, "mean_basin_volumes_Å3": {"Sc": 11.9, "As": 31.2, "Te": 37.1, "Se": 30.2}}, "ground_state": {"method": "r²SCAN", "program": "our DFT code", "energy_above_hull_meV_per_atom": 39, "magnetic_order": "none"}, "run_times": {"this_property": ["Our DFT code, r²SCAN single point with Bader charges (12 atoms, 405 k-points): 24 s on 16 vCPUs (AMD EPYC)."]}}